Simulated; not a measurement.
{"formula": "UNiAl", "space_group": "P-62m", "property": "orbital make-up of the electronic states", "method": {"name": "r²SCAN, with Löwdin's projections of the states", "program": "our DFT code", "known_error": "In our tests on 61 crystals, our DFT code and VASP agreed within 0.05 eV on a centre and 1 point on a share nine times in ten, but another choice of orbitals often changes a share by 10 to 60% of itself, and typically moves a centre by 0.1 eV, or by 0.3 for an early metal's d and 0.7 for a metal's p."}, "notes": ["Our DFT code projects the states on free atoms' orbitals, made orthogonal by Löwdin's method, and our own script averages over energy, so counts and shares are approximate.", "A shell's centre is the mean energy of the middle 80% of its filled states, over all its element's atoms, and its marks are the means around their 10% and 90% points. Its count includes its share of the bonds, so a formally empty shell has one too.", "Energies are from the Fermi level, and states are counted down to −12 eV, or −17 for U 6d and Al 3p. A shell may have gaps between its marks, so its centre is a mean and needn't be a level. Weight in a distant band can pull a mark far out, and the centre too.", "In reality the 5f states of U are much changed by spin–orbit coupling and by correlation, which are left out, so their figures are only a rough guide.", "Densities of states are of both spins, and are converged to about 5%, except beside narrow peaks and in dips. Those at the Fermi level are averaged over about 0.1 eV, so beside a steep edge they take in its tail.", "The rest of the states lies in shells that aren't named, such as most elements' outer s, or in no orbital, as between the atoms. Most metals' empty p shells aren't projected on, so their neighbours' counts and shares take in part of that weight.", "The d shell of U is wide enough to take in part of the neighbours' states, so its weight in the filled states and at the Fermi level can be too high.", "The remaining notes are on the crystal's structure and ground state.", "A partly filled 5f shell has several states in r²SCAN, and a calculation can end in one that is up to 0.1 eV per atom above the lowest, with another gap and another ranking of the magnetic orders. In our tests, r²SCAN's volumes for metals with moments on uranium ran from 4% too small to 7% too large.", "DFT can miss strong correlation in the 5f bands of uranium, so the real states at the Fermi level may be quite different.", "r²SCAN can give a metal moments that are too large, or that the real one lacks, and can choose the wrong order."], "caution": "The crystal's structure or ground state is in some doubt; see the notes after the results.", "values": {"filled_shells": {"U 6d": {"electrons_per_atom": 3.0, "centre_eV": -2.77, "lower_mark_eV": -5.4, "upper_mark_eV": -0.6}, "U 5f": {"electrons_per_atom": 2.9, "centre_eV": -0.87, "lower_mark_eV": -2.6, "upper_mark_eV": -0.2}, "Ni 3d": {"electrons_per_atom": 8.7, "centre_eV": -2.57, "lower_mark_eV": -3.4, "upper_mark_eV": -1.5}, "Al 3p": {"electrons_per_atom": 2.1, "centre_eV": -2.83, "lower_mark_eV": -6.1, "upper_mark_eV": -0.6}}, "states_at_the_fermi_level_per_eV_per_atom": 0.52, "mean_states_per_eV_per_atom_in_ranges_from_the_fermi_level": {"−1.5 to 0 eV": 1.11, "−0.3 to 0 eV": 0.78, "0 to 0.3 eV": 0.69, "0 to 1.5 eV": 1.67}, "shares_at_the_fermi_level_percent": {"U 5f": 57, "U 6d": 18, "Ni 3d": 11, "Al 3p": 9, "the rest": 5}, "states_at_the_fermi_level_per_eV_per_atom_of_its_element": {"U 6d": 0.28, "U 5f": 0.89, "Ni 3d": 0.16, "Al 3p": 0.14}}, "structure": {"cell": {"a": 6.767, "c": 3.985}, "sites": [["U", "3f", 0.4289, 0, 0], ["Ni", "1a", 0, 0, 0], ["Ni", "2d", "1/3", "2/3", 0.5], ["Al", "3g", 0.7688, 0, 0.5]], "relaxed_in": "r²SCAN", "starting_structure": "a calculated one from the Materials Project"}, "ground_state": {"method": "r²SCAN", "program": "our DFT code", "energy_above_hull_meV_per_atom": 77, "magnetic_order": "antiferromagnetic"}, "notes_on_the_results": {"notes": ["Within 1.5 eV of the Fermi level the density of states, per eV and atom and averaged over about 0.1 eV, is highest (2.32) at +1.40 eV. Within 1.5 eV of the Fermi level it is lowest (0.52) at the Fermi level.", "The remaining notes are on the crystal's structure and ground state.", "The ground state's moments on uranium are the spins alone, without the orbital moments that spin–orbit coupling brings. The real moments on uranium, and their order, may be quite different, and in many such metals they vanish.", "In its magnetic order, a distortion strains the crystal by up to 0.2% and shifts atoms by up to 0.01 Å, which is averaged out in the structure that is given.", "Spin–orbit coupling takes the ground state's density of states at the Fermi level from 0.52 to 0.71 per eV per atom. So large a change may come from a sharp peak, and is then unreliable."]}, "run_times": {"this_property": ["Our DFT code, r²SCAN single point with density of states (18 atoms, 7×7×7 k-mesh, 13×13×13 k-mesh for the density of states, spin-polarised): 18 min on 16 vCPUs (AMD EPYC)."]}}